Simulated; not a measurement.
{"material": "amorphous SiO₂/largely crystalline HfO₂ with an oxide layer of 50% Ho and 50% W", "family": "dipole layers between amorphous silica and largely crystalline hafnia", "design": {"dopant": "W", "codopant": "Ho", "share": 50}, "added_cations_1e14_per_cm2": {"Ho": 3.63, "W": 3.63}, "method": "Learned potentials made this structure. NEP89 quenched the two films, and PET-MAD relaxed them, and then, with every mass set to 25 u, melted the middle of the stack at 5000 K, held it at 3200 K for 4.5 ps, cooled it to 1400 K in 9 ps and then to 100 K, and relaxed it. r²SCAN in our DFT code at 500 eV (PAW, Γ point, dipole correction) then relaxed it for up to 12 steps, towards 0.12 eV/Å. Atoms tagged 0 stayed where the potentials put them, and those tagged 2 moved as one body. The undoped stacks' and crystalline oxides' values were calculated beforehand in our DFT code, with the same PAW files. A threshold shift is the vacuum step of a blank, which is the same stack with a layer of HfO₂, less this stack's. The learned potential is poor for open 4f shells, so it melted Y in place of Ho, and only the DFT relaxation tells the two apart. There Ho is trivalent, with its 4f electrons held in the core, so their levels are left out of the gap.", "check_against_measurements": "This method missed its check: for six elements, differences between mean shifts were 0.32 V off, where 0.25 was allowed and predicting no change gives 0.44. That supports a large change's direction, and not its size. The other quantities are unchecked. No measured shift was compared for Ho. No measured shift was compared for W.", "limits": "There is no silicon channel, gate metal or fixed charge, and the layer was put at the interface by hand. The potentials have no explicit long-range electrostatics. PET-MAD's energies favour large dipoles more than r²SCAN's do, so it probably exaggerates differences between layers. The slab's free faces can set its gap. The melt's height is fixed by an assumed volume for each oxide, which the added thickness mostly repeats.", "note": "This is one small glass. Its step scatters from glass to glass by 0.6 to 1.2 V, depending on the layer, so only the mean of many is a prediction. A state's shares are as our DFT code divides it among the atoms, and another division would give other shares.", "caution": "Some of these results are doubtful; see the notes after them.", "zero_of_the_shifts": "The blank only adds HfO₂ to HfO₂, which should shift nothing, yet its vacuum step lies 0.26 ± 0.05 V from that of the stack with no layer, for an unknown cause. So the zero of these shifts is unsure by about that much, and those from the blank were mostly more negative than the measured ones. This layer's mean shift is negative from the blank and positive from the stack with no layer, so the calculation doesn't show which way it moves a threshold.", "threshold_shift_of_all_cells_V": {"mean": -0.226, "standard_error": 0.082, "cells": 126, "mean_from_the_stack_with_no_layer": 0.037}, "r2SCAN": {"vacuum_step_hafnia_less_silica_eV": -2.511, "slab_gap_eV": 2.766, "highest_filled_state_shares": {"O": 0.96, "Si": 0.03, "Hf": 0.0, "W": 0.0, "Ho": 0.01}, "lowest_empty_state_shares": {"O": 0.39, "Si": 0.0, "Hf": 0.08, "W": 0.53, "Ho": 0.0}, "threshold_shift_V": 1.744, "largest_force_left_eV_per_angstrom": 0.118, "dopants": {"Ho": {"effective_coordination_number": 5.79, "oxygen_bond_angstrom": 2.275, "share_of_its_oxygens_on_Si": 0.5, "share_of_its_oxygens_on_Hf": 0.35}, "W": {"effective_coordination_number": 4.6, "oxygen_bond_angstrom": 1.835, "share_of_its_oxygens_on_Si": 0.05, "share_of_its_oxygens_on_Hf": 0.8}}, "Si_O_Si_bridges": 44, "oxygens_on_one_Si": 8, "O_O_bonds": 0}, "structure_from_the_learned_potentials": {"cell_angstrom": [10.5, 10.5, 30.0], "elements": "O Si Si O O Si Si O O Si O O O O O O Si Si O O O O O Si O O O O O Si O O Si Si Si O O O O O Si O Si O O Si O Si O O O O O O Si Si Si O Si O Si O O O O O Si Si Si O O O O O Hf O O O O O Hf O Hf O Hf O O O O Hf O O O O O Hf O Hf Hf O Hf O O Hf Hf O O O O Hf O O Hf O O Hf Hf O Hf Hf O Hf Hf O O O Hf O O O O Hf O Hf O O Hf Hf O O O O O O O W O O O O O O Ho O O O O Ho O Ho W O O Ho O O W W O O", "tags": "10001001011011011111001100001111101001110010110010011001110010110010011122221221212122121122222112222121121211221221121211111121211221122211111111111111111111111111111111", "positions_angstrom": [[2.682, 4.665, 12.848], [0.858, 0.258, 6.539], [0.683, 7.931, 6.191], [0.767, 7.976, 7.821], [2.034, 2.922, 10.892], [5.648, 7.048, 6.446], [1.409, 3.101, 6.604], [5.836, 5.433, 12.106], [6.904, 7.275, 5.393], [2.049, 8.722, 14.504], [10.384, 9.986, 11.87], [8.52, 2.298, 8.067], [5.065, 2.467, 11.731], [5.184, 0.017, 11.344], [2.857, 6.079, 7.911], [2.451, 0.363, 11.966], [2.331, 6.098, 12.081], [5.047, 1.462, 10.477], [10.3, 5.335, 10.329], [1.725, 8.909, 10.274], [10.346, 3.455, 6.346], [1.143, 9.414, 5.657], [3.145, 1.094, 20.428], [9.274, 9.34, 10.904], [4.306, 6.373, 5.79], [8.108, 4.556, 6.845], [7.948, 8.412, 7.478], [8.141, 2.042, 5.593], [9.092, 7.732, 11.054], [7.575, 2.544, 9.419], [0.271, 3.588, 12.549], [2.265, 5.917, 10.483], [5.077, 6.708, 11.57], [8.178, 8.204, 5.857], [6.342, 9.419, 11.008], [1.36, 10.481, 8.062], [1.685, 6.778, 5.663], [3.727, 1.549, 9.509], [6.302, 9.187, 9.434], [3.66, 6.972, 12.392], [8.206, 0.493, 6.147], [6.148, 6.028, 7.594], [1.892, 3.219, 12.473], [6.993, 0.261, 7.242], [0.757, 6.146, 12.614], [1.486, 9.648, 11.759], [1.627, 2.932, 8.191], [8.802, 3.104, 6.67], [9.853, 9.546, 9.401], [5.395, 8.51, 7.175], [6.852, 3.969, 9.096], [8.132, 2.705, 10.908], [4.68, 6.538, 9.973], [9.749, 0.4, 6.661], [2.838, 5.842, 6.317], [2.73, 2.839, 9.429], [8.945, 6.235, 10.529], [8.659, 5.373, 11.99], [6.639, 9.308, 7.91], [1.596, 1.596, 5.971], [10.284, 4.985, 11.938], [2.412, 4.269, 6.031], [5.971, 8.057, 11.767], [6.334, 1.482, 9.493], [9.667, 7.594, 5.668], [8.064, 9.692, 5.152], [3.429, 5.694, 9.372], [0.899, 9.18, 8.912], [7.376, 5.182, 8.162], [8.146, 6.187, 9.162], [2.4, 2.429, 13.761], [3.734, 4.109, 9.279], [4.633, 6.556, 23.036], [4.303, 8.305, 24.847], [3.154, 10.056, 24.421], [7.111, 4.806, 24.801], [3.259, 8.403, 21.198], [9.556, 8.309, 24.845], [7.154, 10.059, 22.842], [2.739, 9.126, 18.858], [0.49, 1.306, 23.315], [0.876, 6.692, 19.216], [5.747, 4.805, 23.323], [5.838, 8.202, 21.254], [3.157, 3.056, 24.419], [1.859, 4.811, 24.797], [3.852, 5.502, 16.507], [7.16, 6.55, 22.84], [0.989, 2.989, 19.003], [7.033, 9.946, 20.662], [4.63, 3.056, 23.028], [4.629, 10.059, 23.037], [9.881, 6.56, 23.032], [1.858, 1.306, 24.787], [9.555, 4.811, 24.848], [1.99, 9.911, 20.63], [3.538, 6.503, 19.437], [8.41, 6.556, 24.425], [5.745, 1.308, 23.326], [9.553, 1.302, 24.843], [8.408, 3.057, 24.43], [2.08, 7.234, 15.209], [1.905, 3.06, 22.835], [2.076, 2.965, 20.714], [6.006, 1.961, 16.403], [7.16, 3.057, 22.843], [5.964, 1.447, 21.217], [9.881, 3.06, 23.039], [0.703, 1.433, 21.149], [6.848, 8.759, 17.086], [9.874, 10.056, 23.026], [7.114, 8.306, 24.793], [10.436, 4.867, 18.778], [1.905, 10.053, 22.834], [1.909, 6.556, 22.835], [10.067, 1.46, 19.353], [4.522, 8.322, 19.484], [4.299, 1.311, 24.847], [2.129, 6.705, 20.801], [3.157, 6.555, 24.423], [6.781, 6.814, 16.195], [7.376, 2.995, 20.69], [9.898, 8.175, 19.465], [6.363, 2.548, 18.979], [9.116, 3.381, 19.769], [0.278, 10.063, 19.53], [0.496, 4.81, 23.32], [1.149, 4.8, 21.023], [1.862, 8.308, 24.792], [8.926, 6.263, 19.557], [0.696, 8.222, 21.191], [8.408, 10.055, 24.423], [7.111, 1.31, 24.802], [7.195, 6.676, 20.514], [6.568, 4.797, 21.129], [4.301, 4.802, 24.842], [0.494, 8.31, 23.317], [5.743, 8.307, 23.323], [0.282, 8.259, 17.4], [8.338, 0.957, 20.27], [3.958, 3.331, 20.059], [5.252, 10.376, 19.501], [9.017, 4.701, 17.248], [6.127, 4.133, 16.648], [0.728, 9.551, 15.231], [4.731, 1.74, 19.433], [6.637, 8.357, 19.089], [5.512, 2.04, 14.586], [8.031, 4.268, 14.381], [6.101, 5.852, 18.811], [6.177, 0.018, 16.718], [7.834, 9.96, 11.332], [3.938, 0.875, 13.428], [1.666, 8.53, 12.936], [1.203, 5.217, 17.207], [4.286, 1.802, 17.709], [8.462, 9.275, 15.641], [2.391, 7.223, 17.466], [8.655, 9.193, 18.087], [6.858, 3.655, 12.427], [8.917, 3.668, 15.777], [10.116, 0.804, 17.322], [4.796, 7.811, 17.435], [2.031, 4.84, 15.27], [3.307, 9.685, 14.679], [8.085, 2.132, 16.203], [5.588, 5.799, 17.098], [9.948, 9.656, 16.554], [0.111, 3.504, 15.316], [8.44, 8.467, 20.866]]}, "structure_after_r2SCAN": {"cell_angstrom": [10.5, 10.5, 30.0], "elements": "O Si Si O O Si Si O O Si O O O O O O Si Si O O O O O Si O O O O O Si O O Si Si Si O O O O O Si O Si O O Si O Si O O O O O O Si Si Si O Si O Si O O O O O Si Si Si O O O O O Hf O O O O O Hf O Hf O Hf O O O O Hf O O O O O Hf O Hf Hf O Hf O O Hf Hf O O O O Hf O O Hf O O Hf Hf O Hf Hf O Hf Hf O O O Hf O O O O Hf O Hf O O Hf Hf O O O O O O O W O O O O O O Ho O O O O Ho O Ho W O O Ho O O W W O O", "tags": "10001001011011011111001100001111101001110010110010011001110010110010011122221221212122121122222112222121121211221221121211111121211221122211111111111111111111111111111111", "positions_angstrom": [[2.688, 4.663, 12.714], [0.858, 0.258, 6.539], [0.683, 7.931, 6.191], [0.767, 7.976, 7.821], [2.062, 2.748, 10.848], [5.648, 7.048, 6.446], [1.409, 3.101, 6.604], [6.042, 5.346, 11.986], [6.904, 7.275, 5.393], [2.567, 8.358, 14.276], [10.486, 9.667, 12.012], [8.52, 2.298, 8.067], [5.145, 2.408, 11.73], [5.242, -0.02, 11.315], [2.857, 6.079, 7.911], [2.454, 0.184, 12.117], [2.337, 6.266, 12.145], [5.116, 1.444, 10.443], [10.388, 5.23, 10.309], [1.818, 8.909, 10.205], [10.346, 3.455, 6.346], [1.143, 9.414, 5.657], [3.694, 0.593, 20.222], [9.33, 9.214, 10.977], [4.306, 6.373, 5.79], [8.108, 4.556, 6.845], [7.948, 8.412, 7.478], [8.141, 2.042, 5.593], [9.134, 7.616, 11.031], [7.606, 2.554, 9.402], [0.357, 3.467, 12.491], [2.277, 6.144, 10.522], [5.204, 6.605, 11.535], [8.178, 8.204, 5.857], [6.41, 9.362, 11.018], [1.36, 10.481, 8.062], [1.685, 6.778, 5.663], [3.815, 1.566, 9.455], [6.367, 9.183, 9.444], [3.885, 6.76, 12.467], [8.206, 0.493, 6.147], [6.148, 6.028, 7.594], [1.987, 3.184, 12.38], [6.993, 0.261, 7.242], [0.734, 6.053, 12.647], [1.58, 9.45, 11.734], [1.627, 2.932, 8.191], [8.802, 3.104, 6.67], [9.899, 9.55, 9.497], [5.395, 8.51, 7.175], [6.852, 3.969, 9.096], [8.223, 2.674, 10.865], [4.728, 6.512, 9.958], [9.749, 0.4, 6.661], [2.838, 5.842, 6.317], [2.76, 2.822, 9.392], [9.025, 6.122, 10.499], [8.724, 5.254, 11.94], [6.639, 9.308, 7.91], [1.596, 1.596, 5.971], [10.352, 4.885, 11.93], [2.412, 4.269, 6.031], [6.057, 7.989, 11.748], [6.404, 1.457, 9.487], [9.667, 7.594, 5.668], [8.064, 9.692, 5.152], [3.396, 5.757, 9.406], [0.899, 9.18, 8.912], [7.376, 5.182, 8.162], [8.216, 6.138, 9.141], [2.671, 2.449, 13.657], [3.666, 4.159, 9.372], [5.266, 6.034, 22.769], [4.936, 7.783, 24.58], [3.787, 9.533, 24.154], [7.745, 4.284, 24.533], [3.842, 7.873, 20.915], [10.189, 7.786, 24.577], [7.788, 9.537, 22.574], [3.295, 8.61, 18.595], [1.124, 0.784, 23.047], [1.422, 6.21, 18.949], [6.38, 4.283, 23.055], [6.426, 7.666, 20.979], [3.79, 2.533, 24.151], [2.493, 4.289, 24.53], [4.362, 5.073, 16.226], [7.793, 6.028, 22.572], [1.544, 2.499, 18.736], [7.596, 9.436, 20.376], [5.264, 2.534, 22.761], [5.262, 9.536, 22.769], [10.515, 6.037, 22.764], [2.491, 0.784, 24.52], [10.188, 4.289, 24.58], [2.571, 9.389, 20.348], [4.048, 5.978, 19.121], [9.044, 6.034, 24.157], [6.378, 0.786, 23.058], [10.186, 0.779, 24.575], [9.042, 2.535, 24.162], [2.602, 6.886, 14.972], [2.538, 2.538, 22.567], [2.618, 2.462, 20.444], [6.486, 1.508, 16.249], [7.794, 2.534, 22.576], [6.548, 0.93, 20.96], [10.514, 2.538, 22.772], [1.265, 0.934, 20.884], [7.406, 8.299, 16.792], [10.508, 9.534, 22.759], [7.747, 7.783, 24.526], [10.971, 4.39, 18.5], [2.538, 9.531, 22.567], [2.542, 6.033, 22.567], [10.629, 0.962, 19.074], [5.093, 7.78, 19.199], [4.933, 0.788, 24.58], [2.684, 6.192, 20.518], [3.79, 6.033, 24.155], [7.3, 6.318, 15.959], [7.952, 2.476, 20.406], [10.466, 7.695, 19.191], [6.897, 2.026, 18.712], [9.668, 2.871, 19.486], [0.851, 9.568, 19.268], [1.129, 4.288, 23.053], [1.71, 4.296, 20.787], [2.495, 7.786, 24.524], [9.495, 5.775, 19.315], [1.276, 7.719, 20.927], [9.042, 9.533, 24.156], [7.744, 0.788, 24.535], [7.772, 6.168, 20.248], [7.165, 4.275, 20.862], [4.935, 4.279, 24.574], [1.128, 7.787, 23.049], [6.376, 7.785, 23.055], [0.847, 7.808, 17.118], [8.898, 0.448, 19.978], [4.521, 2.819, 19.852], [5.746, 9.858, 19.289], [9.472, 4.31, 17.066], [6.622, 3.682, 16.505], [1.251, 9.178, 14.97], [5.269, 1.216, 19.226], [7.193, 7.948, 18.8], [5.766, 1.711, 14.525], [8.389, 3.932, 14.216], [6.592, 5.473, 18.612], [6.73, -0.441, 16.502], [7.906, 9.875, 11.403], [4.136, 0.767, 13.301], [1.99, 8.125, 12.7], [1.707, 4.764, 16.954], [4.758, 1.277, 17.523], [8.986, 8.789, 15.358], [2.898, 6.74, 17.202], [9.213, 8.688, 17.801], [7.018, 3.584, 12.38], [9.309, 3.299, 15.578], [10.604, 0.33, 17.066], [5.318, 7.339, 17.156], [2.561, 4.362, 15.026], [3.786, 9.364, 14.346], [8.546, 1.718, 15.98], [6.083, 5.362, 16.873], [10.464, 9.188, 16.281], [0.493, 3.134, 15.136], [9.007, 7.98, 20.578]]}, "notes_on_the_results": {"known_limit": "Where our DFT code holds a lanthanide's 4f shell in the core, it uses pslibrary's PAW files with an added f projector. That projector was set by agreement with VASP, so a repeat in VASP isn't wholly independent. "}, "run_times": ["melt and quench of 2 cells with the learned potential PET-MAD, 64 runs (170 atoms): 2,266 to 6,085 s each on 4 vCPUs (AMD EPYC, Intel Xeon).", "r²SCAN relaxation in our DFT code, 127 runs (170 atoms): 151 to 2,371 s each on 16 vCPUs (AMD EPYC, Intel Xeon).", "HSE06 single point in our DFT code, 4 runs (170 atoms): 523 to 592 s each on 16 vCPUs (AMD EPYC)."]}